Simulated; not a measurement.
{"material": "amorphous SiO₂/largely crystalline HfO₂ with an oxide layer of 75% Lu and 25% La", "family": "dipole layers between amorphous silica and largely crystalline hafnia", "design": {"dopant": "La", "codopant": "Lu", "share": 75}, "added_cations_1e14_per_cm2": {"La": 1.81, "Lu": 5.44}, "method": "Learned potentials made this structure. NEP89 quenched the two films, and PET-MAD relaxed them, and then, with every mass set to 25 u, melted the middle of the stack at 5000 K, held it at 3200 K for 4.5 ps, cooled it to 1400 K in 9 ps and then to 100 K, and relaxed it. r²SCAN at 500 eV (PAW, Γ point, dipole correction) then relaxed it for up to 12 steps, towards 0.12 eV/Å. Atoms tagged 0 stayed where the potentials put them, and those tagged 2 moved as one body. The undoped stacks' and crystalline oxides' values were calculated beforehand in the DFT code, with the same PAW files. A threshold shift is the vacuum step of a blank, which is the same stack with a layer of HfO₂, less this stack's.", "check_against_measurements": "This method missed its check: for six elements, differences between mean shifts were 0.32 V off, where 0.25 was allowed and predicting no change gives 0.44. That supports a large change's direction, and not its size. The other quantities are unchecked. No measured shift was compared for Lu.", "limits": "There is no silicon channel, gate metal or fixed charge, and the layer was put at the interface by hand. The potentials have no explicit long-range electrostatics. PET-MAD's energies favour large dipoles more than r²SCAN's do, so it probably exaggerates differences between layers. The slab's free faces can set its gap. The melt's height is fixed by an assumed volume for each oxide, which the added thickness mostly repeats.", "note": "This is one small glass. Its step scatters from glass to glass by 0.6 to 1.2 V, depending on the layer, so only the mean of many is a prediction. A state's shares are as the DFT code divides it among the atoms, and another division would give other shares.", "zero_of_the_shifts": "The blank only adds HfO₂ to HfO₂, which should shift nothing, yet its vacuum step lies 0.26 ± 0.05 V from that of the stack with no layer, for an unknown cause. So the zero of these shifts is unsure by about that much, and those from the blank were mostly more negative than the measured ones.", "threshold_shift_of_all_cells_V": {"mean": -0.294, "standard_error": 0.073, "cells": 128, "mean_from_the_stack_with_no_layer": -0.029}, "r2SCAN": {"vacuum_step_hafnia_less_silica_eV": -1.376, "slab_gap_eV": 3.909, "highest_filled_state_shares": {"O": 0.84, "Si": 0.02, "Hf": 0.0, "Lu": 0.11, "La": 0.03}, "lowest_empty_state_shares": {"O": 0.4, "Si": 0.0, "Hf": 0.6, "Lu": 0.0, "La": 0.0}, "threshold_shift_V": -0.183, "largest_force_left_eV_per_angstrom": 0.241, "dopants": {"La": {"effective_coordination_number": 3.74, "oxygen_bond_angstrom": 2.304, "share_of_its_oxygens_on_Si": 0.89, "share_of_its_oxygens_on_Hf": 0.11}, "Lu": {"effective_coordination_number": 5.05, "oxygen_bond_angstrom": 2.177, "share_of_its_oxygens_on_Si": 0.59, "share_of_its_oxygens_on_Hf": 0.45}}, "Si_O_Si_bridges": 37, "oxygens_on_one_Si": 21, "O_O_bonds": 0}, "structure_from_the_learned_potentials": {"cell_angstrom": [10.5, 10.5, 29.0], "elements": "O O Si O O O O Si Si O O Si O O O Si O O Si Si Si O O Si O O O Si O O Si Si O O O O O Si Si O O O Si Si O O Si O O Si O O O O O O O O O Si O Si Si O O O O Si Si O O Si O Hf O Hf O Hf Hf O O Hf Hf O O O O Hf O O O O O O O Hf O Hf O Hf O Hf O O Hf O O Hf O O O Hf O Hf O O O O O Hf O O O Hf O O O O Hf Hf O Hf Hf Hf O O O Hf O O O O O Hf O Lu O La O Lu O O O O Lu O Lu O O O Lu La O Lu", "tags": "01110100010100111001001000001100110001001010111011101010000110101111011111221112112122221122211211111212211122222222111112111212122112122221122211111111111111111111", "positions_angstrom": [[2.293, 9.936, 7.069], [8.001, 0.625, 9.775], [2.219, 6.818, 12.944], [3.003, 4.69, 11.028], [10.026, 10.475, 7.275], [0.339, 8.484, 11.562], [7.614, 9.796, 5.966], [3.198, 8.731, 6.475], [0.568, 2.601, 8.542], [2.103, 3.495, 13.493], [9.346, 1.275, 5.178], [1.514, 8.247, 15.696], [1.461, 1.271, 8.55], [9.196, 4.045, 5.309], [4.459, 3.156, 12.652], [5.938, 6.074, 9.634], [8.01, 7.503, 18.075], [6.15, 9.936, 8.121], [1.002, 10.329, 7.969], [9.201, 1.074, 13.422], [3.392, 6.002, 7.351], [3.493, 7.612, 7.628], [8.569, 1.651, 14.852], [0.441, 7.893, 5.675], [5.853, 1.203, 6.16], [0.282, 7.858, 7.316], [1.754, 5.787, 7.418], [6.083, 5.442, 6.617], [5.521, 7.414, 10.295], [5.549, 0.413, 10.619], [0.398, 6.431, 8.127], [9.341, 2.633, 6.098], [6.104, 4.679, 10.317], [3.76, 2.585, 9.813], [2.081, 8.043, 5.403], [0.166, 2.857, 7.0], [4.703, 9.292, 5.993], [3.012, 3.947, 9.559], [6.062, 10.117, 6.505], [10.09, 9.16, 5.094], [0.348, 4.019, 15.513], [6.029, 2.026, 8.62], [1.878, 3.745, 15.122], [9.2, 10.286, 5.869], [1.083, 9.371, 9.274], [1.473, 3.802, 9.102], [1.041, 9.765, 10.849], [9.614, 5.577, 7.531], [2.427, 10.282, 11.501], [3.276, 4.251, 12.592], [9.769, 2.513, 9.536], [6.267, 6.156, 8.06], [3.334, 5.667, 13.389], [4.55, 5.86, 6.15], [1.623, 9.866, 15.45], [10.116, 6.56, 5.163], [7.469, 5.895, 5.844], [5.995, 3.833, 6.621], [8.076, 2.392, 7.078], [6.451, 0.515, 9.298], [1.553, 7.471, 14.273], [9.087, 5.544, 5.954], [9.212, 1.393, 10.576], [3.85, 4.76, 8.321], [8.921, 6.789, 11.352], [0.305, 1.224, 13.75], [3.013, 7.75, 11.957], [10.488, 6.914, 11.19], [6.465, 2.39, 7.103], [8.699, 1.938, 12.04], [0.49, 6.531, 9.689], [5.538, 8.914, 14.381], [6.44, 4.664, 20.037], [8.01, 0.87, 19.773], [4.614, 0.535, 21.897], [8.107, 1.796, 23.476], [0.16, 7.803, 16.567], [1.165, 5.895, 19.833], [1.107, 0.673, 19.7], [6.352, 2.948, 23.905], [6.088, 2.08, 16.739], [6.316, 8.547, 18.696], [9.853, 4.382, 22.374], [8.35, 4.713, 18.167], [4.614, 5.784, 21.891], [9.86, 0.506, 23.85], [1.103, 0.54, 21.892], [4.608, 7.044, 23.473], [6.203, 8.468, 12.939], [2.836, 9.943, 20.293], [9.862, 8.197, 23.903], [8.11, 8.512, 22.09], [4.611, 8.511, 22.084], [6.382, 9.899, 20.317], [9.811, 4.681, 20.303], [4.607, 1.797, 23.476], [9.406, 10.263, 16.614], [4.608, 5.775, 19.76], [6.251, 5.035, 16.451], [6.478, 3.603, 17.929], [4.315, 9.8, 13.739], [1.104, 1.797, 23.475], [6.397, 7.167, 20.119], [1.103, 3.264, 22.083], [1.106, 7.048, 23.47], [0.976, 4.615, 18.288], [10.09, 7.123, 19.436], [7.499, 0.725, 16.32], [6.363, 0.506, 23.848], [4.606, 3.258, 22.081], [2.856, 5.755, 23.835], [9.859, 9.634, 22.376], [8.102, 5.79, 21.893], [2.855, 4.378, 22.371], [8.104, 3.263, 22.085], [1.098, 5.788, 21.89], [0.737, 1.96, 18.008], [2.884, 4.596, 20.283], [7.646, 10.072, 18.198], [9.659, 8.893, 18.104], [4.512, 4.402, 18.213], [2.857, 8.194, 23.901], [1.096, 9.718, 18.316], [4.607, 0.713, 19.816], [2.973, 4.696, 15.925], [6.357, 5.755, 23.849], [2.97, 1.772, 19.319], [6.357, 8.196, 23.906], [4.556, 6.065, 16.298], [6.362, 9.63, 22.379], [8.114, 0.539, 21.894], [9.867, 3.321, 18.73], [8.167, 6.084, 19.719], [6.355, 4.381, 22.375], [9.678, 9.916, 20.012], [9.854, 2.948, 23.903], [2.857, 0.505, 23.843], [8.108, 7.044, 23.477], [2.856, 2.946, 23.901], [4.734, 9.857, 18.319], [9.834, 1.931, 20.162], [1.109, 8.514, 22.079], [9.853, 5.756, 23.845], [2.86, 9.63, 22.376], [5.141, 7.541, 15.154], [2.648, 3.314, 17.867], [2.299, 2.269, 15.775], [9.26, 5.828, 16.005], [2.812, 7.034, 19.678], [5.465, 2.725, 10.871], [0.922, 6.087, 12.241], [8.325, 2.145, 18.025], [6.198, 1.936, 19.566], [10.442, 0.45, 10.948], [2.971, 8.662, 18.391], [8.778, 10.064, 13.207], [0.35, 1.095, 15.953], [6.462, 9.823, 15.375], [8.506, 6.92, 14.484], [4.883, 7.098, 18.062], [8.276, 8.101, 12.875], [2.639, 0.844, 13.588], [2.759, 7.628, 16.554], [4.575, 8.972, 11.546]]}, "structure_after_r2SCAN": {"cell_angstrom": [10.5, 10.5, 29.0], "elements": "O O Si O O O O Si Si O O Si O O O Si O O Si Si Si O O Si O O O Si O O Si Si O O O O O Si Si O O O Si Si O O Si O O Si O O O O O O O O O Si O Si Si O O O O Si Si O O Si O Hf O Hf O Hf Hf O O Hf Hf O O O O Hf O O O O O O O Hf O Hf O Hf O Hf O O Hf O O Hf O O O Hf O Hf O O O O O Hf O O O Hf O O O O Hf Hf O Hf Hf Hf O O O Hf O O O O O Hf O Lu O La O Lu O O O O Lu O Lu O O O Lu La O Lu", "tags": "01110100010100111001001000001100110001001010111011101010000110101111011111221112112122221122211211111212211122222222111112111212122112122221122211111111111111111111", "positions_angstrom": [[2.293, 9.936, 7.069], [7.987, 0.569, 9.691], [1.97, 6.867, 12.79], [2.947, 4.816, 10.982], [10.026, 10.475, 7.275], [0.016, 8.498, 11.478], [7.614, 9.796, 5.966], [3.198, 8.731, 6.475], [0.568, 2.601, 8.542], [1.913, 3.528, 13.28], [9.346, 1.275, 5.178], [1.021, 8.24, 15.486], [1.461, 1.271, 8.55], [9.196, 4.045, 5.309], [4.425, 3.381, 12.672], [6.079, 6.141, 9.668], [7.39, 7.723, 17.796], [6.15, 9.936, 8.121], [1.002, 10.329, 7.969], [8.719, 1.134, 13.298], [3.392, 6.002, 7.351], [3.493, 7.612, 7.628], [7.732, 1.791, 14.43], [0.441, 7.893, 5.675], [5.853, 1.203, 6.16], [0.282, 7.858, 7.316], [1.754, 5.787, 7.418], [6.083, 5.442, 6.617], [5.718, 7.5, 10.353], [5.517, 0.415, 10.61], [0.398, 6.431, 8.127], [9.341, 2.633, 6.098], [6.146, 4.726, 10.337], [3.814, 2.658, 9.936], [2.081, 8.043, 5.403], [0.166, 2.857, 7.0], [4.703, 9.292, 5.993], [3.031, 3.98, 9.57], [6.062, 10.117, 6.505], [10.09, 9.16, 5.094], [-0.096, 4.395, 14.994], [6.029, 2.026, 8.62], [1.398, 3.873, 14.843], [9.2, 10.286, 5.869], [0.976, 9.36, 9.254], [1.494, 3.774, 9.113], [0.836, 9.738, 10.81], [9.614, 5.577, 7.531], [2.238, 10.238, 11.436], [3.167, 4.358, 12.537], [9.733, 2.524, 9.481], [6.267, 6.156, 8.06], [3.073, 5.761, 13.382], [4.55, 5.86, 6.15], [1.412, 9.836, 15.361], [10.116, 6.56, 5.163], [7.469, 5.895, 5.844], [5.995, 3.833, 6.621], [8.076, 2.392, 7.078], [6.414, 0.526, 9.29], [1.222, 7.606, 14.028], [9.087, 5.544, 5.954], [9.121, 1.421, 10.498], [3.85, 4.76, 8.321], [8.676, 6.74, 11.066], [-0.238, 1.251, 13.857], [2.802, 7.733, 11.77], [10.249, 6.902, 11.088], [6.465, 2.39, 7.103], [8.455, 2.035, 11.864], [0.455, 6.554, 9.675], [5.071, 9.082, 14.293], [5.824, 4.909, 19.763], [7.373, 1.1, 19.492], [3.97, 0.762, 21.597], [7.462, 2.024, 23.176], [-0.451, 8.019, 16.224], [0.531, 6.155, 19.532], [0.476, 0.908, 19.447], [5.708, 3.175, 23.605], [5.48, 2.303, 16.449], [5.695, 8.782, 18.378], [9.208, 4.609, 22.074], [7.725, 4.934, 17.878], [3.97, 6.012, 21.592], [9.215, 0.733, 23.55], [0.459, 0.767, 21.593], [3.964, 7.271, 23.174], [5.798, 8.554, 12.925], [2.176, 10.146, 19.986], [9.218, 8.424, 23.603], [7.466, 8.74, 21.79], [3.967, 8.738, 21.785], [5.737, 10.123, 20.02], [9.172, 4.936, 20.015], [3.963, 2.024, 23.176], [8.808, 10.5, 16.319], [3.992, 6.043, 19.47], [5.662, 5.215, 16.142], [5.858, 3.823, 17.618], [3.982, 10.062, 13.543], [0.46, 2.024, 23.175], [5.769, 7.416, 19.832], [0.459, 3.491, 21.784], [0.461, 7.275, 23.17], [0.281, 4.882, 17.976], [9.481, 7.391, 19.136], [6.942, 0.979, 16.057], [5.719, 0.733, 23.548], [3.962, 3.486, 21.782], [2.212, 5.982, 23.536], [9.215, 9.861, 22.077], [7.458, 6.017, 21.593], [2.211, 4.605, 22.071], [7.46, 3.49, 21.786], [0.454, 6.015, 21.59], [0.136, 2.219, 17.82], [2.22, 4.814, 19.942], [7.085, 10.277, 17.957], [9.0, 9.098, 17.806], [3.925, 4.661, 17.949], [2.212, 8.422, 23.602], [0.478, 10.034, 17.928], [3.988, 0.934, 19.52], [2.452, 4.773, 15.734], [5.713, 5.982, 23.549], [2.354, 1.995, 19.072], [5.712, 8.423, 23.607], [3.936, 6.2, 16.047], [5.718, 9.857, 22.079], [7.47, 0.766, 21.595], [9.217, 3.551, 18.478], [7.518, 6.308, 19.416], [5.711, 4.608, 22.076], [9.103, 10.146, 19.706], [9.21, 3.176, 23.603], [2.212, 0.732, 23.544], [7.464, 7.272, 23.178], [2.211, 3.173, 23.601], [4.104, 10.093, 18.016], [9.181, 2.176, 19.923], [0.464, 8.741, 21.78], [9.209, 5.983, 23.546], [2.215, 9.857, 22.076], [4.446, 7.783, 15.022], [2.014, 3.622, 17.696], [1.69, 2.427, 15.601], [8.726, 5.94, 15.618], [2.187, 7.29, 19.436], [5.545, 2.782, 11.01], [0.682, 6.084, 12.138], [7.704, 2.359, 17.753], [5.566, 2.154, 19.278], [10.368, 0.533, 10.98], [2.362, 8.887, 18.088], [8.34, 10.14, 12.922], [0.132, 0.912, 16.017], [5.948, 9.898, 15.378], [8.071, 7.036, 14.055], [4.278, 7.324, 17.799], [7.829, 8.198, 12.44], [2.164, 0.935, 13.425], [2.064, 7.482, 16.479], [4.33, 9.073, 11.426]]}, "run_times": ["melt and quench of 2 cells with the learned potential PET-MAD, 64 runs (164 atoms): 2,063 to 4,478 s each on 4 vCPUs (AMD EPYC, Intel Xeon).", "r²SCAN relaxation, 128 runs (164 atoms): 134 to 1,118 s each on 16 vCPUs (AMD EPYC, Intel Xeon).", "HSE06 single point, 4 runs (164 atoms): 460 to 933 s each on 16 vCPUs (AMD EPYC, Intel Xeon)."]}